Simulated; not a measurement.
{"formula": "BaRhO3", "space_group": "P6_3/mmc", "property": "orbital make-up of the electronic states", "method": {"name": "r²SCAN, with Löwdin's projections of the states", "program": "our DFT code", "known_error": "In our tests on 61 crystals, our DFT code and VASP agreed within 0.05 eV on a centre and 1 point on a share nine times in ten, but another choice of orbitals often changes a share by 10 to 60% of itself, and typically moves a centre by 0.1 eV, or by 0.3 for an early metal's d and 0.7 for a metal's p."}, "notes": ["Our DFT code projects the states on free atoms' orbitals, made orthogonal by Löwdin's method, and our own script averages over energy, so counts and shares are approximate.", "A shell's centre is the mean energy of the middle 80% of its filled states, over all its element's atoms, and its marks are the means around their 10% and 90% points. Its count includes its share of the bonds, so a formally empty shell has one too.", "What a shell has below the lowest energy that is counted, as in the 2s bands of N, O and F, is left out, so its count can be short.", "Energies are from the Fermi level, and states are counted down to −12 eV, or −17 for Ba 5p. A shell may have gaps between its marks, so its centre is a mean and needn't be a level. Weight in a distant band can pull a mark far out, and the centre too.", "Densities of states are of both spins, and are converged to about 5%, except beside narrow peaks and in dips. Those at the Fermi level are averaged over about 0.1 eV, so beside a steep edge they take in its tail.", "The rest of the states lies in shells that aren't named, such as most elements' outer s, or in no orbital, as between the atoms. Most metals' empty p shells aren't projected on, so their neighbours' counts and shares take in part of that weight.", "The empty d shell of Ba is projected on for the shares, and not for the counts.", "The d shell of Ba is wide enough to take in part of the neighbours' states, so its weight at the Fermi level can be too high.", "These states are calculated without spin–orbit coupling, which would split Ba 5p.", "The remaining notes are on the crystal's structure and ground state.", "A crystal with this formula and space group has been made, but this one began from another, predicted structure, and needn't have the same arrangement of atoms.", "Without a U, r²SCAN can turn an insulating oxide or halide with moments into a metal.", "r²SCAN can give a metal moments that are too large, or that the real one lacks, and can choose the wrong order."], "caution": "The crystal's structure or ground state is in some doubt; see the notes after the results.", "values": {"filled_shells": {"Ba 5p": {"electrons_per_atom": 5.9, "centre_eV": -11.84, "lower_mark_eV": -12.1, "upper_mark_eV": -11.1}, "Rh 4d": {"electrons_per_atom": 7.0, "centre_eV": -3.82, "lower_mark_eV": -6.4, "upper_mark_eV": -0.5}, "O 2p": {"electrons_per_atom": 5.0, "centre_eV": -3.42, "lower_mark_eV": -5.9, "upper_mark_eV": -1.1}}, "states_at_the_fermi_level_per_eV_per_atom": 0.47, "mean_states_per_eV_per_atom_in_ranges_from_the_fermi_level": {"−1.5 to 0 eV": 0.52, "−0.3 to 0 eV": 0.6, "0 to 0.3 eV": 0.36, "0 to 1.5 eV": 0.13}, "shares_at_the_fermi_level_percent": {"Rh 4d": 50, "O 2p": 45, "Ba 5d": 3, "the rest": 2}, "states_at_the_fermi_level_per_eV_per_atom_of_its_element": {"Ba 5d": 0.075, "Rh 4d": 1.17, "O 2p": 0.35}}, "structure": {"cell": {"a": 5.757, "c": 4.983}, "sites": [["Ba", "2c", "1/3", "2/3", 0.25], ["Rh", "2a", 0, 0, 0], ["O", "6h", 0.8426, 0.6852, 0.25]], "relaxed_in": "r²SCAN", "starting_structure": "a calculated one from the Alexandria database"}, "ground_state": {"method": "r²SCAN", "program": "our DFT code", "energy_above_hull_meV_per_atom": 5, "magnetic_order": "ferromagnetic", "kind_of_order_is_decided_in_this_method": false}, "notes_on_the_results": {"notes": ["Within 1.5 eV of the Fermi level the density of states, per eV and atom and averaged over about 0.1 eV, is highest (0.64) at −0.20 eV. Within 1.5 eV of the Fermi level it is lowest (0.000) at the upper end of that range.", "The remaining notes are on the crystal's structure and ground state.", "The crystal lies 5 meV per atom above another structure of this formula, one from our own calculations in space group Pnma.", "The magnetic order is undecided, since the lowest states are too close to rank with confidence.", "The Rh ions lie on a symmetry axis and, by a rough count from the net moment, may have their d level partly filled, and no run started from a Jahn–Teller distortion that alternates from ion to ion. So r²SCAN could have missed a gap that needs such a distortion, or an order of the orbitals or charges."]}, "run_times": {"this_property": ["Our DFT code, r²SCAN single point with density of states, 4 runs (10 atoms, 13×13×13 k-mesh for the density of states, spin-polarised): from 18 s (7×7×7 k-mesh) to 39 s (11×11×11 k-mesh) on 16 vCPUs (AMD EPYC), summing to 1.9 min.", "Of these, the runs added for the analysis of the shells (methods run: r²SCAN) used 16 vCPU-minutes.", "Of these, the runs added for the analysis of the Fermi level (methods run: r²SCAN) used 15 vCPU-minutes.", "A calculation may also rest on runs that weren't added for it."]}}